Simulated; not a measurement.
{"formula": "MnVO4·H2O", "space_group": "C2/c", "property": "effective masses", "method": {"name": "r²SCAN+U without spin–orbit coupling or phonons, as the bare bands' conductivity masses, averaged over each edge's carriers at 300 K", "program": "The DFT code and BoltzTraP2 26.3.1"}, "notes": ["A carrier's mass is the harmonic mean over directions.", "The distance to the next band is the least at one k-point, among the states within 0.1 eV of the edge.", "The moments are held in their order, which a real crystal may have lost at 300 K. Another order, even of nearly the same energy, can halve or double a heavy mass.", "These masses can depend strongly on the U, and with the same U two codes differed by a quarter in one of our tests. Real carriers in such a crystal may hop as small polarons, which are left out.", "The remaining notes are on the crystal's structure and ground state.", "In our tests on oxides, the gap in r²SCAN with a U missed measured ones by 0.5 eV on average, and was about as often too wide as too narrow.", "r²SCAN+U can choose the wrong magnetic order, or give one to a crystal that really has none."], "caution": "Some of these results are doubtful; see the notes after them.", "values": {"electron_mass_mₑ": 1.5, "electron_masses_by_direction_mₑ": {"along b": 0.95, "at 3° from c": 1.2, "at 3° from the normal to the bc plane": 14}, "electron_density_of_states_mass_mₑ": 2.1, "effective_density_of_conduction_states_at_300_K_per_cm3": 7.8e+19, "distance_to_the_next_conduction_band_of_its_spin_eV": 0.8, "hole_mass_mₑ": 5.0, "hole_masses_by_direction_mₑ": {"at 8° from [101]": 3.1, "along b": 4.8, "at 13° from [10−1]": 14}, "hole_density_of_states_mass_mₑ": 5.2, "effective_density_of_valence_states_at_300_K_per_cm3": 3e+20, "distance_to_the_next_valence_band_of_its_spin_eV": 0.0}, "structure": {"cell": {"a": 7.061, "b": 8.052, "c": 7.656, "beta": 112.37}, "sites": [["Mn", "4c", 0.25, 0.25, 0], ["V", "4e", 0, 0.0699, 0.25], ["O", "4e", 0, 0.6037, 0.25], ["O", "8f", 0.0411, 0.1895, 0.0846], ["O", "8f", 0.2133, 0.0515, 0.8546], ["H", "8f", 0.0798, 0.4694, 0.7005]], "relaxed_in": "r²SCAN+U (U = 1.7 eV on Mn and 1 eV on V)", "starting_structure": "a calculated one from the Open Quantum Materials Database"}, "ground_state": {"method": "r²SCAN+U", "program": "dft", "energy_above_hull_meV_per_atom": 0, "magnetic_order": "antiferromagnetic"}, "notes_on_the_results": {"notes": ["The gap of these bands, 1.73 eV, is well under HSE06's, 3.10, but HSE06 can overstate the gaps of such compounds, so either may be the nearer.", "The magnetic cell is twice as large as the crystal's primitive cell. That folds the bands, so the next band can be the same one, brought from another wavevector."], "on_the_method": {"known_error": "We have no test on magnets or on bands as narrow as its holes', whose masses depend strongly on the functional and the U, and whose real carriers often hop as small polarons."}}, "run_times": {"this_property": ["r²SCAN+U single point with band energies, 5 runs (36 atoms, 96 k-points, spin-polarised): from 55 s (bands at 48 k-points) to 2.5 min (bands at 320 k-points) on 16 vCPUs (Intel Xeon), summing to 9.1 min.", "BoltzTraP2, band interpolation and Boltzmann transport (36 atoms, 14 bands, 544 irreducible k-points): 5 s on 4 vCPUs (AMD EPYC).", "Together these used 2.4 vCPU-hours."]}}